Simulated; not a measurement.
{"formula": "LiGa(NH2)4", "space_group": "P2_1", "property": "phonon spectrum", "method": {"name": "harmonic phonons by finite displacements in r²SCAN+rVV10", "program": "The DFT code for the forces and phonopy 4.13 for the interpolation, with our own scripts for the force constants and sums", "known_error": "In our tests of r²SCAN on insulators without moments, the highest optical frequency at Γ, without any longitudinal shift, was typically 1.3% from the measured one (91 crystals) and the entropy at 298 K 1.2% (62), with nine in ten within about 6 and 4%, but one soft polar mode was 30% too low."}, "notes": ["The force constants are from frozen waves at 8 distinct wavevectors, on a superlattice that is at least 11 Å across.", "The LO–TO splitting is from Born charges and ε∞ found by perturbation theory with r²SCAN.", "The sums over the modes are given whether or not the crystal survives to each temperature, and leave out anharmonicity and thermal expansion.", "An instability between the calculated wavevectors could be missed, as could a weak one to a uniform strain.", "The Debye temperature is that of a Debye spectrum with the same mean frequency, and can lie far from the usual one, which rests on the sound waves.", "The dispersion's lines are in the reciprocal axes of the conventional cell, and run from Γ up to the wave that doubles the primitive cell. A point with * is interpolated, which is least sure for the lowest branches, and can make a real mode imaginary. At ζ = 0 the longitudinal modes have their shift for that direction.", "Wavevectors q are in the reciprocal axes of the conventional cell.", "The remaining notes are on the crystal's structure and ground state.", "The gap in r²SCAN+rVV10 is typically 20 to 30% too narrow, by our tests."], "caution": "Some of these results are doubtful; see the notes after them.", "values": {"has_imaginary_modes": null, "highest_frequency_cm-1": 3569, "optical_frequencies_at_gamma_cm-1": [55, 63, 91, 105, 126, 127, 139, 147, 161, 177, 181, 206, 220, 227, 228, 240, 248, 250, 285, 300, 305, 312, 320, 337, 355, 384, 396, 456, 463, 494, 500, 507, 523, 535, 541, 551, 557, 562, 571, 572, 584, 592, 624, 667, 696, 703, 730, 751, 775, 784, 786, 809, 816, 840, 865, 882, 898, 1514, 1532, 1542, 1561, 1564, 1579, 1598, 1599, 3438, 3438, 3445, 3445, 3455, 3455, 3470, 3470, 3515, 3516, 3529, 3529, 3547, 3548, 3568, 3569], "frequencies_at_zone_boundary_cm-1": {"q = (0, 0, 1/2)": [11, 40, 52, 78, 90, 90, 97, 123, 141, 149, 154, 165, 179, 187, 196, 204, 228, 235, 240, 250, 260, 281, 286, 305, 315, 330, 342, 362, 384, 401, 457, 464, 491, 494, 501, 531, 538, 547, 559, 564, 566, 570, 576, 587, 614, 617, 659, 691, 721, 745, 750, 769, 784, 791, 817, 824, 850, 855, 866, 870, 1526, 1543, 1546, 1554, 1568, 1571, 1596, 1606, 3438, 3438, 3445, 3446, 3455, 3455, 3470, 3470, 3515, 3516, 3529, 3529, 3547, 3548, 3568, 3569], "q = (1/2, 0, 0)": [30, 52, 58, 62, 79, 92, 106, 124, 127, 132, 154, 167, 169, 190, 208, 220, 223, 231, 239, 252, 255, 268, 296, 303, 324, 328, 353, 357, 392, 397, 449, 460, 495, 503, 513, 515, 520, 530, 562, 565, 571, 574, 576, 591, 614, 636, 674, 697, 742, 747, 775, 783, 786, 793, 799, 806, 826, 850, 877, 893, 1519, 1531, 1544, 1558, 1565, 1574, 1593, 1603, 3438, 3438, 3445, 3446, 3455, 3455, 3470, 3470, 3515, 3516, 3529, 3529, 3548, 3548, 3569, 3569], "q = (1/2, 1/2, 1/2)": [42, 42, 62, 62, 82, 82, 110, 110, 124, 124, 153, 153, 188, 188, 207, 207, 217, 217, 247, 247, 268, 268, 311, 311, 332, 332, 357, 357, 392, 392, 455, 455, 493, 493, 508, 508, 539, 539, 562, 562, 571, 571, 579, 579, 622, 622, 679, 679, 740, 740, 763, 763, 786, 786, 807, 807, 845, 845, 888, 888, 1535, 1535, 1544, 1544, 1579, 1579, 1594, 1594, 3438, 3438, 3446, 3446, 3455, 3455, 3470, 3470, 3516, 3516, 3529, 3529, 3547, 3547, 3569, 3569], "q = (1/2, 1/2, 0)": [44, 44, 57, 57, 91, 91, 117, 117, 140, 140, 168, 168, 186, 186, 202, 202, 213, 213, 246, 246, 264, 264, 303, 303, 331, 331, 355, 355, 394, 394, 451, 451, 500, 500, 512, 512, 530, 530, 563, 563, 571, 571, 581, 581, 625, 625, 692, 692, 731, 731, 777, 777, 788, 788, 808, 808, 836, 836, 876, 876, 1525, 1525, 1548, 1548, 1570, 1570, 1599, 1599, 3438, 3438, 3446, 3446, 3455, 3455, 3470, 3470, 3516, 3516, 3529, 3529, 3548, 3548, 3569, 3569], "q = (0, 1/2, 0)": [47, 47, 52, 52, 63, 63, 117, 117, 128, 128, 176, 176, 186, 186, 198, 198, 222, 222, 239, 239, 276, 276, 300, 300, 325, 325, 358, 358, 387, 387, 450, 450, 499, 499, 523, 523, 534, 534, 559, 559, 570, 570, 583, 583, 631, 631, 691, 691, 718, 718, 762, 762, 792, 792, 814, 814, 848, 848, 885, 885, 1523, 1523, 1549, 1549, 1572, 1572, 1600, 1600, 3438, 3438, 3445, 3445, 3455, 3455, 3470, 3470, 3516, 3516, 3529, 3529, 3548, 3548, 3569, 3569], "q = (0, 1/2, 1/2)": [50, 50, 64, 64, 83, 83, 115, 115, 141, 141, 175, 175, 191, 191, 203, 203, 222, 222, 236, 236, 272, 272, 310, 310, 315, 315, 361, 361, 386, 386, 451, 451, 491, 491, 521, 521, 536, 536, 563, 563, 569, 569, 581, 581, 623, 623, 676, 676, 735, 735, 764, 764, 780, 780, 826, 826, 840, 840, 866, 866, 1534, 1534, 1549, 1549, 1577, 1577, 1594, 1594, 3438, 3438, 3446, 3446, 3455, 3455, 3470, 3470, 3516, 3516, 3529, 3529, 3547, 3547, 3569, 3569], "q = (1/2, 0, 1/2)": [52, 60, 68, 74, 80, 81, 104, 104, 113, 121, 149, 162, 178, 183, 206, 208, 211, 227, 243, 248, 255, 277, 295, 318, 321, 329, 350, 372, 391, 415, 452, 457, 489, 496, 512, 513, 531, 537, 558, 565, 567, 574, 579, 587, 604, 633, 656, 709, 724, 750, 764, 769, 782, 794, 802, 810, 851, 861, 878, 896, 1527, 1540, 1549, 1550, 1567, 1570, 1595, 1605, 3438, 3438, 3445, 3446, 3455, 3456, 3470, 3470, 3515, 3516, 3529, 3529, 3547, 3548, 3568, 3569]}, "dispersion_cm-1": {"(ζ, 0, 0)": {"ζ = 0": [0, 0, 0, 58, 63, 91, 105, 126, 127, 139, 147, 161, 177, 181, 206, 220, 228, 228, 240, 248, 251, 285, 300, 305, 312, 320, 337, 355, 385, 398, 456, 463, 494, 505, 507, 524, 535, 551, 555, 557, 562, 571, 584, 592, 597, 645, 667, 697, 730, 735, 751, 784, 786, 789, 809, 825, 840, 865, 882, 898, 1514, 1533, 1542, 1561, 1565, 1579, 1598, 1599, 3438, 3438, 3445, 3447, 3455, 3455, 3470, 3470, 3515, 3516, 3529, 3529, 3547, 3548, 3568, 3569], "ζ = 1/4*": [21, 35, 52, 62, 66, 94, 106, 122, 135, 137, 144, 161, 180, 186, 193, 216, 226, 236, 237, 247, 263, 275, 297, 303, 318, 329, 340, 354, 389, 402, 449, 460, 497, 502, 513, 520, 529, 536, 559, 562, 568, 574, 578, 590, 607, 640, 671, 697, 736, 740, 761, 779, 786, 793, 808, 823, 827, 858, 880, 895, 1516, 1532, 1543, 1560, 1564, 1577, 1595, 1602, 3438, 3438, 3445, 3446, 3455, 3455, 3470, 3470, 3515, 3516, 3529, 3529, 3547, 3548, 3569, 3569], "ζ = 1/2": [30, 52, 58, 62, 79, 92, 106, 124, 127, 132, 154, 167, 169, 190, 208, 220, 223, 231, 239, 252, 255, 268, 296, 303, 324, 328, 353, 357, 392, 397, 449, 460, 495, 503, 513, 515, 520, 530, 562, 565, 571, 574, 576, 591, 614, 636, 674, 697, 742, 747, 775, 783, 786, 793, 799, 806, 826, 850, 877, 893, 1519, 1531, 1544, 1558, 1565, 1574, 1593, 1603, 3438, 3438, 3445, 3446, 3455, 3455, 3470, 3470, 3515, 3516, 3529, 3529, 3548, 3548, 3569, 3569]}, "(0, ζ, 0)": {"ζ = 0": [0, 0, 0, 55, 64, 92, 108, 126, 128, 139, 147, 161, 177, 181, 206, 220, 227, 228, 240, 248, 250, 286, 300, 305, 312, 321, 339, 361, 384, 396, 456, 470, 499, 500, 514, 523, 535, 541, 557, 557, 570, 572, 577, 584, 624, 641, 676, 696, 703, 741, 753, 775, 784, 788, 813, 816, 841, 865, 882, 900, 1517, 1532, 1542, 1561, 1564, 1579, 1598, 1599, 3438, 3438, 3445, 3445, 3455, 3455, 3470, 3470, 3515, 3516, 3529, 3529, 3547, 3548, 3569, 3569], "ζ = 1/4*": [27, 28, 35, 60, 61, 76, 118, 123, 125, 130, 163, 166, 183, 186, 202, 206, 227, 227, 236, 242, 260, 283, 299, 309, 313, 329, 338, 370, 376, 396, 452, 462, 499, 499, 518, 524, 534, 538, 558, 558, 570, 571, 579, 585, 625, 637, 681, 699, 704, 733, 756, 769, 789, 790, 814, 815, 841, 861, 880, 895, 1518, 1528, 1544, 1557, 1567, 1577, 1599, 1599, 3438, 3438, 3445, 3445, 3455, 3455, 3470, 3470, 3515, 3516, 3529, 3529, 3547, 3548, 3569, 3569], "ζ = 1/2": [47, 47, 52, 52, 63, 63, 117, 117, 128, 128, 176, 176, 186, 186, 198, 198, 222, 222, 239, 239, 276, 276, 300, 300, 325, 325, 358, 358, 387, 387, 450, 450, 499, 499, 523, 523, 534, 534, 559, 559, 570, 570, 583, 583, 631, 631, 691, 691, 718, 718, 762, 762, 792, 792, 814, 814, 848, 848, 885, 885, 1523, 1523, 1549, 1549, 1572, 1572, 1600, 1600, 3438, 3438, 3445, 3445, 3455, 3455, 3470, 3470, 3516, 3516, 3529, 3529, 3548, 3548, 3569, 3569]}, "(0, 0, ζ)": {"ζ = 0": [0, 0, 0, 57, 63, 91, 105, 126, 127, 139, 147, 161, 177, 181, 206, 221, 228, 228, 240, 248, 250, 285, 300, 306, 312, 320, 337, 355, 385, 396, 461, 463, 494, 503, 507, 534, 535, 549, 551, 562, 567, 571, 577, 592, 614, 630, 667, 696, 703, 730, 751, 777, 786, 788, 809, 817, 840, 866, 883, 898, 1514, 1532, 1542, 1561, 1570, 1579, 1599, 1599, 3438, 3438, 3445, 3445, 3455, 3455, 3470, 3470, 3515, 3516, 3529, 3529, 3547, 3548, 3568, 3569], "ζ = 1/4*": [13, 34, 49, 55, 74, 93, 103, 127, 136, 138, 152, 160, 169, 188, 203, 214, 226, 233, 242, 249, 254, 283, 288, 306, 314, 331, 340, 356, 384, 399, 458, 464, 494, 499, 504, 531, 538, 547, 558, 560, 566, 571, 575, 591, 614, 623, 662, 694, 709, 743, 752, 771, 787, 789, 805, 831, 837, 861, 876, 886, 1522, 1531, 1542, 1560, 1570, 1584, 1588, 1604, 3438, 3438, 3445, 3446, 3455, 3455, 3470, 3470, 3515, 3516, 3529, 3529, 3547, 3548, 3568, 3569], "ζ = 1/2": [11, 40, 52, 78, 90, 90, 97, 123, 141, 149, 154, 165, 179, 187, 196, 204, 228, 235, 240, 250, 260, 281, 286, 305, 315, 330, 342, 362, 384, 401, 457, 464, 491, 494, 501, 531, 538, 547, 559, 564, 566, 570, 576, 587, 614, 617, 659, 691, 721, 745, 750, 769, 784, 791, 817, 824, 850, 855, 866, 870, 1526, 1543, 1546, 1554, 1568, 1571, 1596, 1606, 3438, 3438, 3445, 3446, 3455, 3455, 3470, 3470, 3515, 3516, 3529, 3529, 3547, 3548, 3568, 3569]}}, "density_of_states": {"bin_width_cm-1": 200, "percent_of_modes": [17, 18, 17, 12, 7, 0, 0, 9, 1, 0, 0, 0, 0, 0, 0, 0, 0, 19]}, "mean_frequency_cm-1": 1123, "mean_frequency_by_element_cm-1": {"Li": 409, "Ga": 208, "N": 510, "H": 1632}, "debye_temperature_of_the_mean_frequency_K": 2154, "widest_gap_cm-1": 1832, "branch_groups": [{"branches": 30, "range_cm-1": [0, 419], "kinetic_energy_percent": {"N": 46, "H": 30, "Ga": 16}}, {"branches": 2, "range_cm-1": [445, 470], "kinetic_energy_percent": {"H": 49, "Li": 29, "N": 20}}, {"branches": 14, "range_cm-1": [489, 646], "kinetic_energy_percent": {"N": 48, "H": 24, "Li": 20}}, {"branches": 14, "range_cm-1": [656, 900], "kinetic_energy_percent": {"H": 88, "N": 10}}, {"branches": 8, "range_cm-1": [1514, 1606], "kinetic_energy_percent": {"H": 92}}, {"branches": 2, "range_cm-1": [3438, 3438], "kinetic_energy_percent": {"H": 96}}, {"branches": 2, "range_cm-1": [3445, 3447], "kinetic_energy_percent": {"H": 95}}, {"branches": 2, "range_cm-1": [3455, 3456], "kinetic_energy_percent": {"H": 95}}, {"branches": 2, "range_cm-1": [3470, 3470], "kinetic_energy_percent": {"H": 96}}, {"branches": 2, "range_cm-1": [3515, 3516], "kinetic_energy_percent": {"H": 92}}, {"branches": 2, "range_cm-1": [3529, 3529], "kinetic_energy_percent": {"H": 92}}, {"branches": 2, "range_cm-1": [3547, 3548], "kinetic_energy_percent": {"H": 92}}, {"branches": 2, "range_cm-1": [3568, 3569], "kinetic_energy_percent": {"H": 92}}], "zero_point_energy_meV_per_atom": 208.8, "vibrational_free_energy_meV_per_atom": {"50 K": 209, "100 K": 207, "200 K": 201, "298 K": 190, "600 K": 133, "1000 K": 17}, "vibrational_entropy_J_per_K_mol_atoms": {"50 K": 1.3, "100 K": 3.7, "200 K": 8.5, "298 K": 12.8, "600 K": 23.1, "1000 K": 32.4}, "isochoric_heat_capacity_J_per_K_mol_atoms": {"50 K": 2.2, "100 K": 4.9, "200 K": 9.3, "298 K": 12.3, "600 K": 16.8, "1000 K": 19.5}, "isochoric_specific_heat_at_298_K_J_per_g_K": 1.23, "mean_on_site_force_constant_N_per_m": {"Li": 78, "Ga": 357, "N": 599, "H": 261}, "rms_displacement_along_one_axis_at_298_K_Å": null, "rms_displacement_along_one_axis_at_0_K_Å": null, "rms_displacement_by_axis_at_298_K_Å": null}, "structure": {"cell": {"a": 5.834, "b": 7.285, "c": 5.741, "beta": 103.85}, "sites": [["Li", "2a", 0.1173, 0, 0.3934], ["Ga", "2a", 0.3777, 0.2773, 0.65], ["N", "2a", 0.2382, 0.4879, 0.7594], ["N", "2a", 0.2409, 0.0613, 0.7626], ["N", "2a", 0.2459, 0.2539, 0.3113], ["N", "2a", 0.2841, 0.7793, 0.2825], ["H", "2a", 0.158, 0.0986, 0.8925], ["H", "2a", 0.113, 0.3463, 0.2558], ["H", "2a", 0.2484, 0.4864, 0.9386], ["H", "2a", 0.2206, 0.6612, 0.3386], ["H", "2a", 0.2147, 0.7814, 0.1019], ["H", "2a", 0.3191, 0.6066, 0.7314], ["H", "2a", 0.3726, -0.0228, 0.8502], ["H", "2a", 0.359, 0.2694, 0.2037]], "relaxed_in": "r²SCAN+rVV10", "starting_structure": "a calculated one from the Materials Project"}, "ground_state": {"method": "r²SCAN+rVV10", "program": "dft", "energy_above_hull_meV_per_atom": 6, "magnetic_order": "none"}, "notes_on_the_results": {"notes": ["The mode of 11 cm⁻¹ at q = (0, 0, 1/2) is within the calculation's noise of zero, and so might be imaginary.", "The optical frequencies at Γ are without the shift of the longitudinal modes, which takes none above the highest.", "The zone's boundary is listed only where a wave doubles the cell. The softest mode there has 46% of its kinetic energy on Ga, 26% on N and 23% on H. H moves furthest.", "A mode at Γ or on the zone's boundary is too soft, beside the calculation's noise, to be sure of its frequency or that it's real, so the displacements are unsettled and may be far off, and the sums at 50 to 200 K are less sure than the rest.", "The remaining notes are on the crystal's structure and ground state.", "The crystal lies 6 meV per atom above another structure of this formula, one from the Materials Project in space group P2_1/c."]}, "run_times": {"this_property": ["r²SCAN+rVV10 single point (28 atoms, 48 k-points): 23 s on 4 vCPUs (AMD EPYC).", "r²SCAN+rVV10 single point, 378 runs: from 6 s (28 atoms, 48 k-points) to 19 s (56 atoms, 24 k-points) on 16 vCPUs (AMD EPYC), summing to 68 min.", "r²SCAN DFPT permittivity and Born charges with their ground state (28 atoms, 40 k-points, further k-points of its own for the field's response): 22 s on 16 vCPUs (AMD EPYC).", "phonopy, phonon spectrum and thermal properties from given force constants (28 atoms): 10 s on 4 vCPUs (AMD EPYC).", "phonopy, phonon density of states from given force constants (28 atoms): 5 s on 4 vCPUs (AMD EPYC).", "phonopy, phonon dispersion from given force constants (28 atoms): 2 s on 4 vCPUs (AMD EPYC).", "Together these used 18 vCPU-hours."]}}